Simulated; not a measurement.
{"formula": "Tl3B3Se10", "space_group": "P-1", "property": "Bader charges", "method": {"name": "r²SCAN, with Bader's analysis of the density", "program": "our DFT code", "known_error": "In our tests on over 100 crystals, our DFT code's and VASP's mean charges of an element differed by 0.01 e in the median, and by about 0.3 e at most, in perchlorates, where our DFT code's match a calculation with all the electrons."}, "notes": ["Sites are numbered by element in the order of the structure's list, and are given only where an element's atoms differ by 0.05 e or more.", "A Bader charge is not an oxidation state: in a salt it's usually smaller, and in an alloy it also counts how the atoms share the space.", "Our own script averages the atoms' charges, and gives any maximum of the density on a bond between two like atoms of a non-metal or metalloid to those atoms.", "The values leave out spin–orbit coupling.", "The remaining notes are on the crystal's structure and ground state.", "The gap in r²SCAN is typically 20 to 30% too narrow, by our tests."], "caution": "The crystal's structure or ground state is in some doubt; see the notes after the results.", "structure": {"cell": {"a": 7.213, "b": 8.244, "c": 14.699, "alpha": 104.66, "beta": 94.97, "gamma": 93.57}, "sites": [["Tl", "2i", 0.014, 0.3728, 0.2943], ["Tl", "2i", 0.2663, 0.9411, 0.3433], ["Tl", "2i", 0.3207, 0.6807, 0.9782], ["B", "2i", 0.1051, 0.1237, 0.9164], ["B", "2i", 0.2587, 0.2216, 0.7409], ["B", "2i", 0.3602, 0.4177, 0.5893], ["Se", "2i", 0.0688, 0.2978, 0.8388], ["Se", "2i", 0.1416, 0.2499, 0.0562], ["Se", "2i", 0.1444, 0.0184, 0.1279], ["Se", "2i", 0.157, 0.2474, 0.6107], ["Se", "2i", 0.2233, 0.5612, 0.514], ["Se", "2i", 0.2964, 0.9714, 0.7238], ["Se", "2i", 0.3409, 1.0025, 0.8891], ["Se", "2i", 0.4704, 0.7426, 0.4862], ["Se", "2i", 0.4801, 0.6511, 0.2132], ["Se", "2i", 0.4785, 0.5719, 0.7157]], "relaxed_in": "r²SCAN", "starting_structure": "a measured one from the Crystallography Open Database"}, "values": {"mean_charges_e": {"Tl": 0.61, "B": 0.85, "Se": -0.44}, "charges_of_unlike_sites_e": {"Se1": -0.65, "Se2": -0.43, "Se3": -0.4, "Se4": -0.64, "Se5": -0.39, "Se6": -0.36, "Se7": -0.38, "Se8": -0.39, "Se9": -0.37, "Se10": -0.36}, "mean_basin_volumes_Å3": {"Tl": 33.7, "B": 6.4, "Se": 29.8}}, "ground_state": {"method": "r²SCAN", "program": "our DFT code", "energy_above_hull_meV_per_atom": 2, "magnetic_order": "none"}, "notes_on_the_results": {"notes": ["The remaining notes are on the crystal's structure and ground state.", "Its volume ends 5% larger than in the measured structure from which it began, which is beyond the usual error."]}, "run_times": {"this_property": ["Our DFT code, r²SCAN single point with Bader charges (32 atoms, 48 k-points): 29 s on 16 vCPUs (AMD EPYC)."]}}